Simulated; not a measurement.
{"formula": "Tb4Ni13C4", "space_group": "Cmmm", "property": "plasma frequency and Fermi velocity", "method": {"name": "r²SCAN", "program": "Our DFT code and BoltzTraP2 26.3.1", "known_error": "In our tests on 28 metals, its plasma frequencies missed the measured ones by 13% in the median and were mostly too high, most of all in the magnets Fe and FeSn, at 1.7 and 2.6 times the measured."}, "notes": ["BoltzTraP2 interpolated the bands from 13051 irreducible k-points. The sums over the Fermi surface are at 300 K, without spin–orbit coupling. The plasma frequency is Drude's, unscreened. All electrons are taken to have one mean free path λ, which isn't calculated. Correlations that make electrons heavier are left out.", "The remaining notes are on the crystal's structure and ground state.", "Tb is calculated as trivalent, with its 4f electrons held in the core, so their moment and levels are left out. Its PAW file is pslibrary's, regenerated with an added f projector that was set by agreement with VASP."], "values": {"plasma_frequency_eV": 2.06, "rms_fermi_velocity_1e5_m_per_s": 2.02, "resistivity_times_mean_free_path_1e-16_ohm_m2": 26.2, "lowest_plasma_frequency_eV": 1.84, "highest_plasma_frequency_eV": 2.18, "resistivity_times_mean_free_path_along_best_axis_1e-16_ohm_m2": 24.3, "resistivity_times_mean_free_path_along_worst_axis_1e-16_ohm_m2": 29.4}, "structure": {"cell": {"a": 11.656, "b": 11.889, "c": 3.843}, "sites": [["Tb", "4g", 0.1528, 0, 0], ["Tb", "4i", 0, 0.3118, 0], ["Ni", "2c", 0.5, 0, 0.5], ["Ni", "4e", 0.25, 0.25, 0], ["Ni", "4g", 0.3775, 0, 0], ["Ni", "8q", 0.1079, 0.1769, 0.5], ["Ni", "8q", 0.1819, 0.3917, 0.5], ["C", "4f", 0.25, 0.25, 0.5], ["C", "4j", 0, 0.0571, 0.5]], "relaxed_in": "r²SCAN", "starting_structure": "a calculated one from the Materials Project"}, "ground_state": {"method": "r²SCAN", "program": "our DFT code", "energy_above_hull_meV_per_atom": 4, "magnetic_order_without_4f_moments": "none"}, "notes_on_the_results": {"notes": ["The plasma frequency is 2.18 eV along b, 2.14 along a and 1.84 along c, with a root mean square of 2.06. On their own k-mesh, these sums have 0.50 states per eV and atom at the Fermi level.", "The resistivity times λ is 24.3 × 10⁻¹⁶ Ω m² along a, 25.5 along b and 29.4 along c, with a harmonic mean of 26.2."]}, "run_times": {"this_property": ["Our DFT code, r²SCAN single point with band energies, 48 runs (21 atoms, 160 k-points): from 20 s (bands at 59 k-points) to 68 s (bands at 578 k-points) on 16 vCPUs (AMD EPYC), summing to 40 min.", "BoltzTraP2, band interpolation and Boltzmann transport, 5 runs (21 atoms, 10 bands): from 4 s (59 irreducible k-points) to 29 s (2,261 irreducible k-points) on 4 vCPUs (AMD EPYC), summing to 48 s.", "BoltzTraP2, band interpolation and Boltzmann transport, 2 runs (21 atoms, 10 bands): 3.3 min (6,360 irreducible k-points) and 12 min (13,051 irreducible k-points) on 32 vCPUs (AMD EPYC).", "Together these used 19 vCPU-hours."]}}